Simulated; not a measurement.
{"material": "amorphous Si₆₇La₃₃ oxide", "family": "silicate glasses and oxynitrides", "design": {"base": "Si", "second": "La", "second_percent": 33, "third": null, "third_percent": 0, "fourth": null, "fourth_percent": 0, "nitrogen": 0}, "nominal_atomic_percent": {"La": 11.64, "O": 64.73, "Si": 23.63}, "method": "One cell of this glass, which learned potentials quenched from the melt and DFT then relaxed. One cell's values scatter about the glass's. Springs kept the hot anions from pairing. So fast a quench leaves more disorder than a real glass has, and the composition may really crystallise or unmix. VASP then calculated the cells in r²SCAN+rVV10 at one k-point, without spin. A cell counts as relaxed if no force is over 0.15 eV/Å. A learned potential proposes how the ions follow a strain or a field, and directions in which it slides are pinned. That can leave one cell's modulus a fifth too high. The moduli are Voigt's averages, an upper bound. Neighbours are counted within 1.32 times the cation's usual distance to its three nearest anions, and their means are over the cations. The mean bond length averages each kind of bond's median. The formation energy is from the elements' crystals and molecules, whose runs had their own cutoff and k-meshes, with no correction. The electrons' responses are plain r²SCAN's. The spectrum is of independent electrons on a finer mesh, with the empty bands raised by HSE06's shift. Tauc's line is fitted where α is 30,000 to 200,000 per cm, and no gap is given where it ends well below the cells' lowest transitions. The index is at 633 nm, from ε∞ in a finite field, with that spectrum's dispersion.", "check_against_measurements": {"summary": "Against measurements on dense films and bulk glasses of oxides and oxynitrides, this method's mean error, and its root-mean-square error in a change, were: density 1% low and 5% (45 cases); Young's modulus 18% low and 21% (29 cases); index 1% high and 3% (34 cases); dielectric constant κ 3% low and 37% (76 cases); Tauc gap 13% low and 23% (31 cases, and 1 with no value). Over amorphous materials of all sorts, they were 1% high and 2% for 50 bond lengths, and 1% high and 13% for 53 coordination numbers. No formation energy or thermal conductivity was compared.", "properties": {"density": {"bar": "met", "least_change_taken_as_resolved": "12%"}, "Young's modulus": {"bar": "missed, with an error in a change of 21% (23% among films), against a bar of 11% and 64% for predicting no change", "least_change_taken_as_resolved": "26%"}, "refractive index": {"bar": "missed, with an error in a change of 4.1% among films, against a bar of 3.5% and 19% for predicting no change", "least_change_taken_as_resolved": "7%"}, "dielectric constant κ": {"bar": "missed, with an error in a change of 37% (45% among films), against a bar of 15% and 90% for predicting no change", "least_change_taken_as_resolved": "57%"}, "Tauc gap": {"bar": "missed, with an error in a change of 23%, against a bar of 9% and 39% for predicting no change", "least_change_taken_as_resolved": "26%"}, "mean bond length": {"bar": "missed, with an error in a change of 2.7% among films, against a bar of 2% and 22% for predicting no change", "least_change_taken_as_resolved": "4%"}, "mean coordination number": {"bar": "missed, with an error in a change of 13% (15% among films), against a bar of 10% and 69% for predicting no change", "least_change_taken_as_resolved": "17%"}}}, "known_limit": "In the comparison with measurements, five of nine films with much La or Zr had a calculated κ of 1.6 to 1.8 times the measured one, though two of LaLuO₃ had a third too little. So a rise in κ that comes from adding either may not be real.", "atoms_in_the_cell": {"La": 12, "O": 66, "Si": 24}, "density_g_per_cm3": 3.974, "youngs_modulus_gpa": 64.851, "mean_coordination": 5.028, "mean_bond_length_angstrom": 2.049, "formation_energy_ev_per_atom": -3.248, "static_dielectric_constant": 10.696, "refractive_index": 1.721, "tauc_gap_ev": 6.351, "bulk_modulus_gpa": 56.499, "shear_modulus_gpa": 24.777, "electronic_dielectric_constant": 2.916, "hse06_gap_between_levels_at_gamma_ev": 5.756, "failures": [], "structure_from_the_learned_potential": {"cubic_cell_side_angstrom": 11.256, "positions_angstrom": {"La": [[6.918, 3.425, 4.122], [10.793, 0.618, 10.786], [7.173, 6.365, 0.864], [2.796, 3.562, 9.159], [7.134, 5.74, 8.589], [10.753, 1.177, 3.795], [6.103, 2.313, 10.705], [3.427, 7.544, 2.343], [3.12, 2.308, 4.958], [9.779, 3.495, 6.622], [4.79, 8.496, 9.551], [8.996, 9.192, 3.66]], "O": [[10.351, 4.257, 10.224], [10.479, 8.864, 0.257], [4.217, 3.499, 0.498], [0.541, 3.746, 1.089], [9.394, 6.58, 7.375], [7.68, 4.392, 10.732], [1.123, 7.764, 2.012], [8.52, 7.363, 10.367], [6.508, 11.07, 1.157], [8.818, 0.288, 2.439], [11.208, 0.47, 8.591], [8.763, 10.158, 10.149], [5.299, 4.04, 8.428], [1.89, 8.741, 4.601], [6.606, 0.414, 9.663], [1.637, 0.213, 4.469], [1.549, 5.224, 10.461], [1.475, 7.833, 10.68], [4.597, 3.534, 3.234], [2.781, 7.153, 6.375], [5.039, 8.525, 6.28], [9.004, 2.044, 10.654], [2.463, 9.969, 2.481], [0.581, 6.493, 8.499], [5.9, 6.658, 10.119], [7.76, 5.105, 6.039], [6.788, 9.219, 8.649], [8.521, 3.647, 8.509], [11.114, 9.977, 3.356], [8.56, 5.48, 2.815], [3.8, 0.849, 2.854], [11.135, 1.614, 6.114], [3.409, 0.111, 0.469], [10.838, 6.289, 0.486], [10.039, 5.743, 5.066], [3.241, 6.687, 9.082], [1.113, 0.818, 1.71], [8.427, 0.007, 7.787], [10.328, 8.578, 8.856], [5.034, 5.734, 1.734], [5.091, 8.704, 0.63], [2.235, 0.996, 7.277], [6.735, 10.648, 6.011], [3.182, 3.914, 6.82], [2.628, 4.972, 2.192], [4.429, 10.678, 7.548], [5.368, 3.24, 5.791], [9.187, 10.875, 5.19], [8.21, 7.733, 5.233], [0.665, 3.036, 8.033], [9.602, 3.409, 4.043], [7.133, 2.36, 1.747], [4.092, 1.636, 9.604], [4.356, 6.933, 4.26], [2.709, 10.63, 9.397], [7.424, 8.643, 1.879], [0.165, 7.989, 6.446], [4.421, 10.95, 5.061], [5.232, 9.717, 2.94], [1.407, 3.017, 3.581], [1.664, 1.662, 10.353], [8.061, 1.873, 5.848], [2.082, 9.576, 7.112], [0.095, 5.24, 3.042], [5.081, 5.879, 6.631], [6.372, 0.756, 3.561]], "Si": [[0.36, 7.73, 0.647], [1.401, 10.044, 3.759], [4.968, 11.19, 3.554], [2.823, 10.817, 7.787], [6.126, 9.519, 1.541], [9.856, 4.966, 3.609], [2.969, 0.741, 10.303], [1.769, 6.648, 9.606], [7.571, 10.589, 9.015], [2.585, 0.236, 1.859], [1.219, 4.204, 2.525], [8.911, 3.532, 10.075], [0.617, 1.486, 7.56], [10.721, 7.44, 7.806], [7.346, 0.837, 2.161], [1.718, 8.334, 6.151], [5.255, 10.136, 6.254], [8.131, 0.286, 6.214], [9.417, 8.657, 10.222], [4.197, 4.333, 1.876], [8.733, 6.379, 5.82], [4.775, 4.248, 6.906], [4.331, 7.095, 5.826], [0.146, 4.864, 11.241]]}}, "structure_relaxed_by_dft": {"cubic_cell_side_angstrom": 11.239, "positions_angstrom": {"La": [[6.9, 3.437, 4.116], [10.771, 0.601, 10.797], [7.17, 6.362, 0.862], [2.787, 3.555, 9.172], [7.128, 5.732, 8.575], [10.723, 1.161, 3.811], [6.091, 2.309, 10.66], [3.432, 7.53, 2.346], [3.111, 2.308, 4.962], [9.777, 3.501, 6.61], [4.791, 8.498, 9.528], [8.973, 9.178, 3.651]], "O": [[10.335, 4.275, 10.197], [10.472, 8.873, 0.25], [4.199, 3.476, 0.476], [0.526, 3.743, 1.083], [9.374, 6.575, 7.354], [7.672, 4.391, 10.722], [1.135, 7.767, 2.019], [8.524, 7.341, 10.345], [6.496, 11.068, 1.15], [8.804, 0.309, 2.435], [11.192, 0.443, 8.598], [8.729, 10.139, 10.14], [5.305, 4.016, 8.438], [1.92, 8.725, 4.593], [6.567, 0.384, 9.652], [1.641, 0.207, 4.469], [1.549, 5.235, 10.449], [1.482, 7.844, 10.665], [4.584, 3.518, 3.223], [2.772, 7.1, 6.351], [5.026, 8.503, 6.287], [8.992, 2.042, 10.642], [2.472, 9.96, 2.472], [0.574, 6.504, 8.492], [5.899, 6.662, 10.099], [7.742, 5.093, 6.015], [6.784, 9.194, 8.594], [8.511, 3.638, 8.49], [11.101, 9.944, 3.351], [8.551, 5.481, 2.783], [3.798, 0.855, 2.863], [11.108, 1.609, 6.114], [3.428, 0.129, 0.478], [10.825, 6.298, 0.493], [10.013, 5.753, 5.042], [3.243, 6.694, 9.06], [1.106, 0.814, 1.704], [8.411, 0.025, 7.777], [10.299, 8.591, 8.824], [5.04, 5.708, 1.717], [5.066, 8.712, 0.625], [2.22, 0.973, 7.27], [6.722, 10.641, 6.0], [3.175, 3.898, 6.836], [2.626, 4.961, 2.166], [4.425, 10.655, 7.56], [5.355, 3.222, 5.793], [9.177, 10.849, 5.183], [8.161, 7.731, 5.217], [0.65, 3.02, 8.041], [9.593, 3.41, 4.025], [7.111, 2.382, 1.745], [4.078, 1.626, 9.568], [4.383, 6.908, 4.253], [2.7, 10.598, 9.401], [7.417, 8.637, 1.861], [0.16, 7.977, 6.418], [4.404, 10.926, 5.07], [5.239, 9.705, 2.948], [1.408, 3.01, 3.574], [1.657, 1.654, 10.351], [8.067, 1.879, 5.821], [2.094, 9.52, 7.126], [0.109, 5.246, 3.042], [5.082, 5.859, 6.641], [6.367, 0.762, 3.565]], "Si": [[0.371, 7.738, 0.653], [1.409, 10.02, 3.751], [4.96, 11.175, 3.568], [2.814, 10.783, 7.786], [6.112, 9.518, 1.535], [9.845, 4.967, 3.587], [2.965, 0.735, 10.292], [1.772, 6.658, 9.59], [7.555, 10.568, 8.992], [2.588, 0.248, 1.86], [1.219, 4.196, 2.515], [8.903, 3.53, 10.06], [0.606, 1.466, 7.564], [10.699, 7.443, 7.785], [7.328, 0.857, 2.157], [1.725, 8.299, 6.136], [5.25, 10.115, 6.262], [8.121, 0.292, 6.199], [9.405, 8.648, 10.202], [4.188, 4.315, 1.857], [8.703, 6.38, 5.802], [4.771, 4.226, 6.916], [4.332, 7.069, 5.822], [0.142, 4.872, 11.224]]}}, "run_times": ["melt and quench on the learned potential PET-MAD-S 1.6 (with VASP's single points, to correct its pressure), 6 runs (102 atoms): 5,631 to 14,073 s each on 4 vCPUs (AMD EPYC).", "r²SCAN+rVV10 relaxation in VASP, 6 runs (102 atoms): 323 to 3,874 s each on 16 vCPUs (AMD EPYC, Intel Xeon).", "r²SCAN response to a field in VASP, 4 runs (102 atoms): 1,627 to 2,665 s each on 16 vCPUs (AMD EPYC, Intel Xeon).", "r²SCAN+rVV10 force constants in VASP, 4 runs (102 atoms): 712 to 2,065 s each on 16 vCPUs (AMD EPYC, Intel Xeon).", "r²SCAN+rVV10 elastic constants in VASP, 6 runs (102 atoms): 995 to 2,264 s each on 16 vCPUs (AMD EPYC, Intel Xeon).", "HSE06 levels in VASP, 4 runs (102 atoms): 183 to 311 s each on 16 vCPUs (AMD EPYC).", "r²SCAN optical spectrum in VASP, 4 runs (102 atoms): 774 to 1,125 s each on 16 vCPUs (AMD EPYC, Intel Xeon).", "r²SCAN response to a field in VASP (again, by damped steps, as the Born charges had missed their sum rule) (102 atoms): 2,260 s on 16 vCPUs (AMD EPYC)."]}